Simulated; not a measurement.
{"formula": "PbBiO2(NO3)", "space_group": "Cm", "property": "band gap under pressure", "method": {"name": "r²SCAN+rVV10, from cells of slightly less and more volume with the shape and atoms relaxed, at 0 K", "program": "dft", "known_error": "In our tests of r²SCAN on nine mostly stiff crystals without moments, the gap's dE/d ln V was on average 1.0 eV from the measured one and its dE/dP 7 meV per GPa, though a soft crystal's error per GPa can be many times that."}, "notes": ["Its molecules, chains or layers are only weakly bound to one another, so the modulus, and any slope per GPa, is rough.", "The slopes leave out spin–orbit coupling, which can change them.", "The remaining notes are on the crystal's structure and ground state.", "Without spin–orbit coupling, a wide gap in r²SCAN+rVV10 of an oxide of Bi is typically within about 10% of the measured edge of absorption."], "caution": "Some of these results are doubtful; see the notes after them.", "structure": {"cell": {"a": 5.615, "b": 14.439, "c": 5.642, "beta": 90.1}, "sites": [["Pb", "4b", 0, 0.1593, 0], ["Bi", "4b", 0.0099, 0.326, 0.5002], ["N", "2a", -0.0059, 0, 0.4604], ["N", "2a", 0.5212, 0, 0.9575], ["O", "2a", 0.6669, 0, 0.7903], ["O", "2a", 0.826, 0, 0.3154], ["O", "4b", 0.077, 0.0755, 0.533], ["O", "4b", 0.2569, 0.2488, 0.2632], ["O", "4b", 0.2576, 0.2487, 0.7392], ["O", "4b", 0.4492, 0.0757, 0.0401]], "relaxed_in": "r²SCAN+rVV10", "starting_structure": "a guess, made by putting other elements into another crystal's structure, and relaxing or resizing it with learned potentials"}, "values": {"gap_slope_with_pressure_meV_per_GPa": -109, "gap_slope_with_log_volume_eV": 5.77, "least_direct_gap_slope_with_log_volume_eV": 5.77, "hydrostatic_bulk_modulus_GPa": 52.9}, "ground_state": {"method": "r²SCAN+rVV10", "program": "dft", "energy_above_hull_meV_per_atom": 0, "band_gap_eV": 2.36, "band_gap_with_spin_orbit_eV": 2.29, "magnetic_order": "none"}, "notes_on_the_results": {"notes": ["With 2% less and more volume (steps of 0.02 in ln V), and the shape and atoms relaxed, the pressure changes by +1.12 and −1.00 GPa, which is a bulk modulus of 52.9 GPa. Each 1% of volume changes a by 0.16%, b by 0.62% and c by 0.23%, and the angles too.", "The r²SCAN+rVV10 gap changes by −117 meV when squeezed and by +114 meV when stretched, so dE/d ln V is 5.77 eV and dE/dP is −109.0 meV per GPa.", "The gap stays direct, so the least direct gap has nearly the same slope.", "A small strain leads to a lower energy, so the structure may be unstable, and these results are for it with its symmetry kept."]}, "run_times": {"this_property": ["r²SCAN+rVV10 relaxation in a fixed cell, 7 runs (16 atoms, 192 k-points): from 26 s (3 steps) to 64 s (6 steps) on 16 vCPUs (Intel Xeon), summing to 4.7 min.", "r²SCAN+rVV10 single point with band energies, 3 runs (16 atoms, 36 k-points): from 5 s (bands at 48 k-points) to 8 s (bands at 60 k-points) on 16 vCPUs, summing to 20 s.", "Together these used 81 vCPU-minutes."]}}